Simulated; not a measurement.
{"layers_of": "tmm", "formula": "C4H6", "series": "Only the coverage changes.", "abbreviations": {"tmm": "trimethylenemethane, C4H6"}, "face": "CsCl-type RuSi(110)", "about": "Part of a network of reactions for the thermal atomic layer deposition of RuSi on itself. The slab was cut from the crystal at rev-vdW-DF2's lattice (a = 2.931 Å), and is 6.3 Å thick, with its lowest 50% of atoms held and Ru and Si outermost. In rev-vdW-DF2 it had the lowest surface energy of 8 endings of 5 low-index faces that aren't polar, each in its smallest cell, at chemical potentials midway between those of the film's equilibria with its two neighbouring solids. In rev-vdW-DF2's tests of this slab with Cl, CO and an adatom, a finer k-mesh than the energies' moved an energy of adsorption by up to 0.03 eV (1.5%), a wider cell (where the site was the same) by 0.02 eV (1.1%), and more held layers by 0.04 eV (2.2%), where the percentages are of those energies' mean size. The film is taken to be this form of the crystal, though it may grow in another, or be amorphous.", "method": "Plane-wave PAW DFT in our DFT code. rev-vdW-DF2 made the structures and vibrations, from starts that learned potentials proposed, and r²SCAN+rVV10, optB88-vdW and RPBE are single points on those structures. optB88-vdW is close kin to rev-vdW-DF2, so their agreement shows little. RPBE has no dispersion, so it binds large fragments too weakly, to the slab and to each other. A star marks what is adsorbed. Energies are electronic, with no zero-point energy unless they say so. PET-MAD ran with D3 dispersion. The slab is Ru32Si32, with its lowest 32 atoms held, in a cell of 0.97 nm² by 25 Å, with a dipole correction. Its k-mesh is 2×2 shifted for structures and 3×3 for energies, which are extrapolated from a Gaussian smearing of 0.2 eV. Each energy had a search for lower electronic states. rev-vdW-DF2's also tested for a magnet, and the other methods have spin only where it found one. Each layer is the lowest that was found with every copy whole and touching the slab, and with no atom of the slab over about 1.8 Å from its site. It has to repeat with the cell, so an order that doesn't fit is missed. Copies may not come within bonding distance, of about 1.25 single bonds, except by metal, Si or B atoms, or as bare P. Nothing here tests a layer against breaking up, or against a compound of the film.", "known_errors": ["Against 9 binding energies of H, O and small molecules on Ru, Rh and Ir, derived from measurements, the mean absolute error was 0.33 eV (29% of the mean size) in rev-vdW-DF2, 0.49 (43%) in r²SCAN+rVV10, 0.33 (29%) in optB88-vdW and 0.29 (25%) in RPBE. In rev-vdW-DF2, all of them were too strong. RPBE's error is mostly that of NH₃ and two alkanes, which it binds too weakly or not at all. In rev-vdW-DF2, 7 differences between them of over 0.2 eV (0.61 on average) were 25% off, and 100% had the right sign. So rev-vdW-DF2 missed our pass mark (0.2 eV and 25%, with differences under 50% off and 85% right in sign). Trends between faces are barely tested. No measured case had a halogen, a precursor or a large ligand, or was on Mo or a compound.", "Against the 7 densest layers seen in vacuum on Ru and Rh, the mean absolute error was 0.10 of a layer (17% of the mean size) in rev-vdW-DF2, 0.14 (23%) in r²SCAN+rVV10, 0.10 (17%) in optB88-vdW and 0.08 (14%) in RPBE. Ours end where one more molecule binds by under 30 kT, partly at assumed temperatures, and Cl's and Br's were 56% and 31% too dense in rev-vdW-DF2, though slow sticking may limit the measured ones. Against 2 measured falls of binding with coverage on Ru, the mean absolute error was 0.18 eV (41% of the mean size) in rev-vdW-DF2, 0.15 (34%) in r²SCAN+rVV10, 0.18 (40%) in optB88-vdW and 0.07 (16%) in RPBE. So rev-vdW-DF2 met our pass mark (20% in the layers, and 0.2 eV and 50% in the falls). No measured case was of a large ligand, or on Mo or a compound.", "For 42 random fragments and faces, a search twice as long from another seed differed by 0.010 eV a copy on average over 216 counts (4% of their mean change with coverage), and 0.24 at worst, where no atom of the slab had moved by over 0.8 Å. Where one had, it was 0.037 eV a copy on average over 69 counts (11% of their mean change with coverage), and 0.23 at worst.", "In 54 random cases with no spin in the narrower cells, VASP's r²SCAN+rVV10 gave the changes in a copy's mean energy with coverage within 0.011 eV of this program's on average (2.4% of their mean size), and 0.05 eV at worst."], "search": "At each count the learned potential PET-MAD began 48 to 96 relaxations, of ordered and random arrangements and of changes to the lowest. Another learned potential also ranked the lowest, with short anneals. DFT relaxed up to 5 of each count, and a lower one may exist.", "reaction": "4 CH4(g) → tmm* + 5 H2(g)", "how_to_read": "A further copy's energy is the mean for those added since the row before. Structures have z from the clean slab's highest atom, and leave out H. Distances between copies leave out H.", "clean_face_in_rev-vdW-DF2": {"sides_Å": [[10.15, 0.0], [-3.38, 9.57]], "repeats_of_its_smallest_cell": 8, "work_function_eV": 5.14, "highest_atoms_Å": "Si 6.77 5.98 -2.09; Si 1.69 5.98 -2.09; Si 5.08 3.59 -2.09; Si 8.46 1.20 -2.09; Si 0.00 3.59 -2.09; Si 3.38 1.20 -2.09; Si 3.38 8.38 -2.09; Si -1.69 8.37 -2.09; Ru 4.23 5.98 -2.18; Ru -0.85 5.98 -2.18; Ru 2.54 3.59 -2.18; Ru 5.92 1.20 -2.18; Ru 7.61 3.59 -2.18; Ru 0.85 1.20 -2.18; Ru 0.85 8.37 -2.18; Ru 5.92 8.37 -2.18; Si 5.08 7.18 0.00; Si 0.00 7.18 0.00; Si 3.39 4.79 0.00; Si 6.77 2.39 0.00; Si -1.69 4.79 0.00; Si 1.69 2.39 0.00; Si 5.08 0.00 0.00; Si 0.00 0.00 0.00; Ru 5.92 4.79 -0.15; Ru 0.85 4.79 -0.15; Ru 4.23 2.39 -0.15; Ru 7.62 0.00 -0.15; Ru -0.85 2.39 -0.15; Ru 2.54 0.00 -0.15; Ru 2.54 7.18 -0.15; Ru -2.54 7.18 -0.15"}, "layers": [{"copies": 1, "per_nm²": 1.0, "each_further_copy_eV": {"rev-vdW-DF2": 3.47, "r²SCAN+rVV10": 3.92, "optB88-vdW": 3.41, "RPBE": 4.97, "range": "1.56 eV, 40% of their mean size (0.51 eV without RPBE)", "signs": "agree"}, "in_rev-vdW-DF2": {"copies_by_their_bonds": {"C to 1 Ru (×2); C to 1 Si": 1}, "bonds_to_the_slab_Å": {"C–Ru": "2.26", "C–Si": "1.95"}, "mean_bader_charge_e": -0.76, "work_function_eV": 4.53, "largest_move_of_a_slab_atom_Å": 0.48, "structure_Å": "C 4.20 2.66 2.20; C 5.49 3.29 2.31; C 6.69 2.44 2.39; C 5.65 4.71 2.20"}}, {"copies": 2, "per_nm²": 2.1, "each_further_copy_eV": {"rev-vdW-DF2": 3.55, "r²SCAN+rVV10": 3.96, "optB88-vdW": 3.54, "RPBE": 5.28, "range": "1.74 eV, 43% of their mean size (0.42 eV without RPBE)", "signs": "agree"}, "mean_of_all_copies_eV": {"rev-vdW-DF2": 3.51, "r²SCAN+rVV10": 3.94, "optB88-vdW": 3.48, "RPBE": 5.13}, "in_rev-vdW-DF2": {"copies_by_their_bonds": {"C to 1 Ru (×2); C to 1 Si": 2}, "bonds_to_the_slab_Å": {"C–Ru": "2.26", "C–Si": "1.97"}, "to_the_nearest_other_copy_Å": "3.35", "mean_bader_charge_e": -0.77, "work_function_eV": 4.26, "largest_move_of_a_slab_atom_Å": 0.29, "structure_Å": "C 5.80 4.62 2.19; C 5.63 3.20 2.27; C 4.35 2.57 2.19; C 6.83 2.35 2.24; C -0.96 9.39 2.19; C -2.24 8.76 2.27; C -2.41 7.35 2.19; C -3.45 9.62 2.24"}}, {"copies": 3, "per_nm²": 3.1, "each_further_copy_eV": {"rev-vdW-DF2": 4.04, "r²SCAN+rVV10": 4.48, "optB88-vdW": 4.01, "RPBE": 5.88, "range": "1.87 eV, 41% of their mean size (0.47 eV without RPBE)", "signs": "agree"}, "mean_of_all_copies_eV": {"rev-vdW-DF2": 3.68, "r²SCAN+rVV10": 4.12, "optB88-vdW": 3.65, "RPBE": 5.38}, "in_rev-vdW-DF2": {"copies_by_their_bonds": {"C to 1 Ru (×2); C to 1 Si": 2, "C to 1 Ru (×2); C to 1 Si (×2)": 1}, "bonds_to_the_slab_Å": {"C–Ru": "2.25 to 2.27", "C–Si": "1.94 to 2.41"}, "to_the_nearest_other_copy_Å": "3.26 to 3.38", "mean_bader_charge_e": -0.79, "work_function_eV": 3.96, "largest_move_of_a_slab_atom_Å": 0.57, "structure_Å": "C 2.72 0.13 2.18; C 4.00 0.77 2.27; C 4.18 2.19 2.19; C 5.19 -0.09 2.24; C 7.03 7.37 2.16; C 5.73 6.72 2.18; C 4.57 7.55 1.98; C 5.54 5.29 2.16; C -0.45 2.32 2.20; C -0.24 3.73 2.30; C 1.02 4.39 2.18; C -1.44 4.59 2.45"}}, {"copies": 4, "per_nm²": 4.1, "each_further_copy_eV": {"rev-vdW-DF2": 5.74, "r²SCAN+rVV10": 6.32, "optB88-vdW": 5.45, "RPBE": 7.44, "range": "1.99 eV, 32% of their mean size (0.87 eV without RPBE)", "signs": "agree"}, "mean_of_all_copies_eV": {"rev-vdW-DF2": 4.2, "r²SCAN+rVV10": 4.67, "optB88-vdW": 4.1, "RPBE": 5.89}, "in_rev-vdW-DF2": {"copies_by_their_bonds": {"C to 1 Ru; C to 1 Si": 2, "C to 1 Ru (×2); C to 1 Si": 1, "C to 1 Ru (×2); C to 1 Si (×2)": 1}, "bonds_to_the_slab_Å": {"C–Ru": "2.24 to 2.27", "C–Si": "1.95 to 2.38"}, "to_the_nearest_other_copy_Å": "3.19 to 3.25", "mean_bader_charge_e": -0.8, "work_function_eV": 4.34, "largest_move_of_a_slab_atom_Å": 0.79, "structure_Å": "C 2.48 0.01 2.20; C 3.72 0.69 2.26; C 3.77 2.13 2.14; C 4.97 -0.11 2.28; C 1.38 5.09 2.14; C 0.28 4.68 3.04; C 0.49 3.94 4.15; C -1.05 5.22 2.66; C 6.85 7.41 2.09; C 5.61 6.66 2.09; C 4.38 7.41 1.83; C 5.57 5.24 2.19; C 7.11 2.37 2.64; C 8.23 1.45 2.91; C 8.18 0.50 3.87; C 9.45 1.70 2.11"}}, {"copies": 5, "per_nm²": 5.1, "each_further_copy_eV": {"rev-vdW-DF2": 6.84, "r²SCAN+rVV10": 7.31, "optB88-vdW": 6.81, "RPBE": 9.03, "range": "2.22 eV, 30% of their mean size (0.50 eV without RPBE)", "signs": "agree"}, "mean_of_all_copies_eV": {"rev-vdW-DF2": 4.73, "r²SCAN+rVV10": 5.2, "optB88-vdW": 4.64, "RPBE": 6.52}, "in_rev-vdW-DF2": {"copies_by_their_bonds": {"C to 1 Ru; C to 1 Si": 3, "C to 1 Ru (×2); C to 1 Si (×2)": 1, "C to 1 Ru; C to 1 Si; H to 1 Ru": 1}, "bonds_to_the_slab_Å": {"C–Ru": "2.17 to 2.30", "C–Si": "1.93 to 1.96", "H–Ru": "1.92"}, "to_the_nearest_other_copy_Å": "2.95 to 3.08", "mean_bader_charge_e": -0.93, "work_function_eV": 4.42, "largest_move_of_a_slab_atom_Å": 0.66, "structure_Å": "C -1.09 6.85 1.93; C -0.54 5.71 2.72; C 0.48 4.83 2.07; C -0.88 5.54 4.01; C 4.03 4.35 1.68; C 5.29 5.10 1.90; C 6.46 4.38 2.14; C 5.23 6.57 2.10; C 9.72 -0.07 2.57; C 9.33 1.28 3.09; C 8.77 2.26 2.11; C 9.40 1.58 4.40; C 3.97 1.72 3.87; C 3.11 1.43 2.88; C 3.03 0.14 2.18; C 2.01 2.33 2.50; C 2.21 7.34 2.12; C 2.72 8.55 2.83; C 3.10 8.55 4.12; C 2.78 9.78 1.99"}}, {"copies": 6, "per_nm²": 6.2, "mean_of_all_copies_eV": {"rev-vdW-DF2": 5.65, "r²SCAN+rVV10": 6.16, "optB88-vdW": 5.55, "RPBE": 7.54}, "in_rev-vdW-DF2": {"copies_by_their_bonds": {"C to 1 Ru; C to 1 Si": 4, "C to 1 Ru (×2); C to 1 Ru and 1 Si; C to 1 Si; H to 1 Ru": 1, "C to 1 Ru and 1 Si; C to 1 Si; H to 1 Ru": 1}, "bonds_to_the_slab_Å": {"C–Ru": "2.15 to 2.44", "C–Si": "1.90 to 2.01", "H–Ru": "1.85 to 1.86"}, "to_the_nearest_other_copy_Å": "2.71 to 2.84", "mean_bader_charge_e": -0.97, "work_function_eV": 4.41, "largest_move_of_a_slab_atom_Å": 0.96, "structure_Å": "C -2.53 7.95 4.09; C -2.26 8.60 2.94; C -3.09 9.67 2.42; C -0.99 8.58 2.20; C 9.29 2.68 2.19; C 8.33 2.40 3.30; C 8.77 2.26 4.56; C 6.89 2.28 2.95; C 3.60 7.87 3.94; C 3.24 8.67 2.92; C 1.83 9.02 2.64; C 4.24 9.29 2.03; C 3.99 2.15 2.25; C 3.23 3.02 3.14; C 3.65 3.59 4.28; C 1.82 3.04 2.72; C 3.63 5.71 1.52; C 5.11 5.68 1.56; C 5.84 6.92 1.38; C 5.74 4.58 2.10; C 0.70 6.09 1.86; C -0.20 5.70 2.97; C -1.56 5.34 2.54; C 0.21 5.69 4.26"}}], "denser_layers": "The search stopped once further copies bound over 3.5 eV more weakly than a lone one on PET-MAD. Beyond 5 in the cell further copies bind over 3.5 eV more weakly than a lone one in rev-vdW-DF2, so those rows are forced packings. A real layer may saturate well before that, or take up more by rebuilding the face further.", "whether_the_methods_agree_on_further_copies": {"margin_eV": 0.05, "on_each_member's_sign": {"agree": 5, "disagree": 0}, "on_each_pair's_order": {"agree": 9, "disagree": 0, "too_close_to_tell": 1}}, "doubts": ["Some of these results are doubtful; see the notes after them."], "notes_on_the_results": {"doubts": ["With 6 in the cell, atoms of the slab move by up to 1.0 Å, which the listed structures don't show. So those energies include a lifting of atoms or a rebuilding of the face, which wasn't searched for itself. They can lie several eV a cell above the lowest, so no further copy's energy is listed between such a row and the next."]}, "run_times": ["a search for a fragment's layers with the learned potential PET-MAD (124 atoms): 1,858 s on 16 vCPUs (AMD EPYC).", "anneals by molecular dynamics, and relaxations with a learned potential, and not DFT, 6 runs (74 to 124 atoms): 103 to 145 s each on one shared H100.", "relaxations with a learned potential, and not DFT, 6 runs (74 to 124 atoms): 1 to 2 s each on one shared H100.", "rev-vdW-DF2 relaxation of a slab in our DFT code, 25 runs (64 to 124 atoms): 22 to 253 s each on 16 vCPUs (AMD EPYC).", "rev-vdW-DF2 single point on a slab in our DFT code, with a search for lower electronic states, 8 runs (64 to 124 atoms): 13 to 307 s each on 16 vCPUs (AMD EPYC).", "r²SCAN+rVV10 single point on a slab in our DFT code, with a search for lower electronic states, 7 runs (64 to 124 atoms): 79 to 154 s each on 16 vCPUs (AMD EPYC).", "optB88-vdW single point on a slab in our DFT code, with a search for lower electronic states, 7 runs (64 to 124 atoms): 22 to 63 s each on 16 vCPUs (AMD EPYC).", "RPBE single point on a slab in our DFT code, with a search for lower electronic states, 7 runs (64 to 124 atoms): 19 to 47 s each on 16 vCPUs (AMD EPYC)."]}